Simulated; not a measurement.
{"formula": "ZrCrSi", "space_group": "P4/nmm", "property": "electric field gradients and quadrupole couplings", "method": {"name": "r²SCAN", "program": "dft", "known_error": "In our tests on 74 crystals, none a known magnet or with a U, 83 quadrupole couplings lay typically 10% from the measured ones, but small ones can be far off, and in four salts with nearly degenerate d orbitals Fe's Mössbauer splittings were mostly 1.6 to 3 times too large."}, "notes": ["The gradients are for atoms at rest. Vzz is the tensor's principal value of largest size. A coupling is the size of eQVzz/h, for the isotope's tabulated quadrupole moment Q (Stone, IAEA, INDC(NDS)-0833, 2021).", "The gradients are those of the magnetic state, whose order, uneven filling of the orbitals or slight distortion can give a site a gradient or an asymmetry that the structure's symmetry forbids. Where it makes a site's atoms differ, the largest is given. An NQR line leaves out the hyperfine field of that order, which would split it.", "The remaining notes are on the crystal's structure and ground state.", "r²SCAN can give a metal moments that are too large, or that the real one lacks, and can choose the wrong order.", "r²SCAN's large moments on Cr made several metals' volumes over 5% too large in our tests."], "caution": "Some of these results are doubtful; see the notes after them.", "structure": {"origin_choice": 2, "cell": {"a": 3.753, "c": 7.061}, "sites": [["Zr", "2c", 0.25, 0.25, 0.354], ["Cr", "2a", 0.75, 0.25, 0], ["Si", "2c", 0.25, 0.25, 0.7516]], "relaxed_in": "r²SCAN", "starting_structure": "a calculated one from the Alexandria database"}, "values": {"sites": {"Zr": {"Vzz_1e21_V_per_m2": -1.41, "asymmetry": 0.0, "isotope": "91Zr", "quadrupole_coupling_size_MHz": 6.02, "highest_NQR_line_MHz": 1.8}, "Cr": {"Vzz_1e21_V_per_m2": 0.47, "asymmetry": 0.0, "Vzz_axis": "along c", "isotope": "53Cr", "quadrupole_coupling_size_MHz": 1.69, "highest_NQR_line_MHz": 0.847}, "Si": {"Vzz_1e21_V_per_m2": 0.19, "asymmetry": 0.0}}}, "ground_state": {"method": "r²SCAN", "program": "dft", "energy_above_hull_meV_per_atom": 0, "magnetic_order": "antiferromagnetic"}, "notes_on_the_results": {"notes": ["By Löwdin's projections, Cr's d orbitals hold 5.03 electrons, and dxy + dx²−y² − (dxz + dyz)/2 − dz² is +0.09, with z along the axis of Vzz. These counts move charge from anions to cations, so they compare only between sites with like neighbours, and to about 0.03 electron. A positive imbalance makes Vzz more positive, but uneven p orbitals, which aren't counted, often outweigh it.", "At Zr and Si, a coarser mesh of k-points may change the gradient by up to a quarter, or by 0.04 × 10²¹ V/m² where it is small.", "The remaining notes are on the crystal's structure and ground state.", "The crystal's relaxation began in space group Pmmn with 6 atoms in the primitive cell, and ended within 0.03 Å of the higher symmetry of space group P4/nmm."]}, "run_times": {"this_property": ["r²SCAN single point with electric field gradients, 2 runs (12 atoms, spin-polarised): 6 s (484 k-points) and 19 s (972 k-points) on 16 vCPUs.", "r²SCAN single point (12 atoms, 484 k-points, spin-polarised): 12 s on 16 vCPUs (Intel Xeon).", "Together these used 9.9 vCPU-minutes."]}}